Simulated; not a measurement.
{"formula": "MgNbPtCu", "space_group": "F-43m", "property": "optical response and colour of a metal", "method": {"name": "r²SCAN", "program": "dft", "known_error": "In our tests on 21 metals, its reflectance near 633 nm missed the measured one by 4 percentage points in the median, but by 19 to 28 in copper, TiN and AuAl₂, and in an earlier test by 38 in VN."}, "notes": ["The spectrum is that of independent particles, without local fields or spin–orbit coupling. The free electrons' damping isn't calculated, but taken as 0.1 eV. The transitions between bands are smeared by 0.1 eV, and their lifetimes, which would smooth peaks and dips, are left out.", "A reflectance is a flat surface's at normal incidence, and the colour is that of its mirror reflection in daylight. They and ε are means over polarisations. The film is free-standing and has that mean ε, and the sunlight is AM1.5G. The sphere is far smaller than the wavelength, and a value for a range is a mean over photon energy.", "r²SCAN puts the filled d bands of Cu too high, so any transitions from them begin too low, in a true metal by some tenths of an eV.", "The lowest plasmon is taken as the first energy at which ε₁ rises through zero with an ε₂ under 2, or under 5 if that zero is sharp. The strongest peak of energy loss can lie far higher. Over 8 eV ε₁ often grazes zero, so the plasmon can be many eV wide, and another zero could have counted. Its energy hasn't been tested against measurement."], "structure": {"cell": {"a": 6.293}, "sites": [["Mg", "4a", 0, 0, 0], ["Nb", "4b", 0.5, 0.5, 0.5], ["Pt", "4c", 0.25, 0.25, 0.25], ["Cu", "4d", 0.75, 0.75, 0.75]], "relaxed_in": "r²SCAN", "starting_structure": "a calculated one from the Open Quantum Materials Database"}, "values": {"unscreened_plasma_energy_of_free_electrons_eV": 1.53, "lowest_plasmon_eV": 13.91, "interband_onset_eV": null, "reflectance_percent": {"450 nm": 49, "550 nm": 56, "633 nm": 62, "650 nm": 62}, "permittivity_at_633_nm": {"ε1": -6.1, "ε2": 24}, "interband_ε2": {"0.5 eV": 25, "0.75 eV": 32, "1 eV": 39, "1.25 eV": 62, "1.5 eV": 49, "2 eV": 23, "3 eV": 9.9, "5 eV": 9.4}, "plasmonic_quality_−ε1/ε2_at_633_nm": 0.25, "colour_CIELAB": {"L*": 80, "a*": 4, "b*": 8, "C*": 9}, "sunlight_absorbed_by_an_opaque_piece_percent": 41, "daylight_through_a_10_nm_film_percent": 26, "absorption_of_a_small_sphere_in_water_um2_per_um3": {"400 to 700 nm": 18, "700 to 1350 nm": 2.9}, "mean_interband_ε2_from_800_to_2500_nm": 43}, "ground_state": {"method": "r²SCAN", "program": "dft", "energy_above_hull_meV_per_atom": 109, "magnetic_order": "none"}, "notes_on_the_results": {"notes": ["The mean ε₁ first rises through zero at 0.18 eV, but with an ε₂ of 31 that is too damped to count as a plasmon. The lowest zero that is sharp, or has little loss, is the plasmon at 13.91 eV.", "Up to 8 eV, the mean ε₂ of the transitions between bands has local peaks of 62 at 1.2 eV and 14 at 4.0 eV. It is already over 1 at 0.3 eV, the lowest energy that is looked at, so no onset is given. A clear window, in which it stays under 1 just above the plasmon, is looked for only where the plasmon lies under 5 eV.", "Between 0.5 and 5 eV, a small sphere of it in water absorbs with its most prominent peak at 3.12 eV, where its cross-section for each volume is 33 μm² per μm³ and ε is 0.40 + 8.4i. By 5 eV that cross-section has risen further, to 47. The sphere's plasmon needs ε₁ near −3.5 and a small ε₂."]}, "run_times": {"this_property": ["r²SCAN single point with independent-particle optics (4 atoms, 1,024 k-points, 61 bands, k·p interpolation between the k-points): 30 s on 4 vCPUs (AMD EPYC)."]}}